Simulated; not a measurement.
{"formula": "C13H10F3NO2", "space_group": "P-1", "property": "spin–orbit splittings at the band edges", "method": {"name": "r²SCAN with spin–orbit coupling", "program": "dft", "known_error": "In our tests on 11 semiconductors with no atom heavier than tellurium, r²SCAN's split-off energies were typically 5% under the measured ones (in Carrier and Wei, arXiv:cond-mat/0403409), while its gaps are usually too narrow, and its spin splittings have had only one test against measurement (Sakano et al., arXiv:1205.3005)."}, "notes": ["The bands, and so the gap, were made self-consistent with spin–orbit coupling, with no atom moved.", "The crystal has an inversion, which with time reversal keeps every level twofold, so no band's spins are split.", "Coordinates of k are in the reciprocal axes of the conventional cell."], "caution": "The crystal's structure or ground state is in some doubt; see the notes after the results.", "structure": {"cell": {"a": 4.568, "b": 10.524, "c": 11.766, "alpha": 112.09, "beta": 97.17, "gamma": 88.79}, "sites": [["C", "2i", 0.0493, 0.3868, 0.2068], ["C", "2i", -0.0197, 0.474, 0.6947], ["C", "2i", 0.1176, 0.7702, 0.3908], ["C", "2i", 0.1632, 0.6412, 0.2993], ["C", "2i", 0.16, 0.4607, 0.6068], ["C", "2i", 0.2088, 0.3285, 0.5167], ["C", "2i", 0.2357, 0.8902, 0.3927], ["C", "2i", 0.3487, 0.987, 0.8034], ["C", "2i", 0.3402, 0.6405, 0.2088], ["C", "2i", 0.3617, 0.2423, 0.8918], ["C", "2i", 0.4197, 0.1137, 0.9207], ["C", "2i", 0.4023, 0.8873, 0.2993], ["C", "2i", 0.4596, 0.7584, 0.207], ["H", "2i", 0.1091, 0.9759, 0.7755], ["H", "2i", 0.126, 0.2443, 0.8608], ["H", "2i", 0.1956, 0.9871, 0.464], ["H", "2i", 0.2845, 0.1109, 0.9901], ["H", "2i", 0.2807, 0.5464, 0.6036], ["H", "2i", 0.4207, 0.8943, 0.818], ["H", "2i", 0.3809, 0.5441, 0.1362], ["H", "2i", 0.414, 0.3351, 0.974], ["H", "2i", 0.3485, 0.8859, 0.0413], ["H", "2i", 0.5523, 0.9035, 0.6405], ["O", "2i", 0.0541, 0.2185, 0.519], ["O", "2i", 0.375, 0.3022, 0.4376], ["N", "2i", 0.4972, 0.9945, 0.7037], ["F", "2i", 0.0763, 0.6165, 0.9053], ["F", "2i", 0.0812, 0.7138, 0.7731], ["F", "2i", 0.3328, 0.3526, 0.1946]], "relaxed_in": "r²SCAN+rVV10", "starting_structure": "a measured one from the Crystallography Open Database"}, "values": {"r²SCAN_gap_without_the_coupling_eV": 1.79, "r²SCAN_gap_with_the_coupling_eV": 1.79, "valence_top_at": "near k = (0.5, −0.08, 0)", "conduction_bottom_at": "near k = (0.04, 0, 0.33)", "valence_spin_splitting_meV": 0, "valence_spin_splitting_coefficient_α_eV_Å": 0, "conduction_spin_splitting_meV": 0, "conduction_spin_splitting_coefficient_α_eV_Å": 0}, "ground_state": {"method": "r²SCAN+rVV10", "program": "dft", "energy_above_hull_meV_per_atom": 259, "magnetic_order": "none"}, "notes_on_the_results": {"notes": ["Without the coupling, neither edge is a threefold level that lies clear of the other bands, so no split-off energy is given.", "The remaining notes are on the crystal's structure and ground state.", "The crystal's relaxation moved far from the starting structure.", "Its volume ends 8% smaller than in the measured structure from which it began. The calculation leaves out thermal and zero-point expansion.", "In our tests on crystals of molecules, so narrow a gap in r²SCAN+rVV10 was typically 25 to 40% narrower than HSE06's, which may itself be too narrow."]}, "run_times": {"this_property": ["r²SCAN single point, 2 runs (58 atoms): 10 s (20 k-points) and 16 s (72 k-points) on 16 vCPUs.", "r²SCAN single point with band energies, 2 runs (58 atoms, 20 k-points): 27 s (bands at 107 k-points) and 28 s (bands at 67 k-points) on 16 vCPUs.", "r²SCAN+SOC single point with band energies (58 atoms, 20 k-points, with a search for the band edges over many further k-points): 34 s on 16 vCPUs (Intel Xeon).", "Together these used 31 vCPU-minutes."]}}